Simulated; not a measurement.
{"formula": "GdTe", "space_group": "Fm-3m", "property": "orbital make-up of the electronic states", "method": {"name": "r²SCAN+rVV10, with Löwdin's projections of the states", "program": "our DFT code", "known_error": "In our tests on 61 crystals, our DFT code and VASP agreed within 0.05 eV on a centre and 1 point on a share nine times in ten, but another choice of orbitals often changes a share by 10 to 60% of itself, and typically moves a centre by 0.1 eV, or by 0.3 for an early metal's d and 0.7 for a metal's p."}, "notes": ["Our DFT code projects the states on free atoms' orbitals, made orthogonal by Löwdin's method, and our own script averages over energy, so counts and shares are approximate.", "A shell's centre is the mean energy of the middle 80% of its filled states, over all its element's atoms, and its marks are the means around their 10% and 90% points. Its count includes its share of the bonds, so a formally empty shell has one too.", "r²SCAN puts Gd's filled 4f states about 3 eV too high, and its empty ones too low.", "Energies are from the Fermi level, and states are counted down to −12 eV, or −17 for Gd 5d, Te 5s and Te 5p. A shell may have gaps between its marks, so its centre is a mean and needn't be a level. Weight in a distant band can pull a mark far out, and the centre too.", "Densities of states are of both spins, and are converged to about 5%, except beside narrow peaks and in dips. Those at the Fermi level are averaged over about 0.1 eV, so beside a steep edge they take in its tail.", "The rest of the states lies in shells that aren't named, such as most elements' outer s, or in no orbital, as between the atoms. Most metals' empty p shells aren't projected on, so their neighbours' counts and shares take in part of that weight.", "The d shell of Gd is wide enough to take in part of the neighbours' states, so its weight in the filled states and at the Fermi level can be too high.", "These states are calculated without spin–orbit coupling, which would split Gd 4f and Te 5p.", "The remaining notes are on the crystal's structure and ground state.", "A real form can lie above another if it is made at high pressure or temperature. DFT can also misrank two forms, as r²SCAN puts rutile above anatase, and hcp Co above bcc."], "caution": "The crystal's structure or ground state is in some doubt; see the notes after the results.", "structure": {"cell": {"a": 6.193}, "sites": [["Gd", "4a", 0, 0, 0], ["Te", "4b", 0.5, 0.5, 0.5]], "relaxed_in": "r²SCAN+rVV10", "starting_structure": "a calculated one from the Materials Project"}, "values": {"filled_shells": {"Gd 5d": {"electrons_per_atom": 2.3, "centre_eV": null, "lower_mark_eV": null, "upper_mark_eV": -0.3}, "Gd 4f": {"electrons_per_atom": 7.1, "centre_eV": -6.32, "lower_mark_eV": -6.4, "upper_mark_eV": -6.3}, "Te 5s": {"electrons_per_atom": 1.6, "centre_eV": -12.75, "lower_mark_eV": -13.1, "upper_mark_eV": -12.5}, "Te 5p": {"electrons_per_atom": 4.4, "centre_eV": -4.43, "lower_mark_eV": -5.7, "upper_mark_eV": -3.4}}, "states_at_the_fermi_level_per_eV_per_atom": 0.62, "mean_states_per_eV_per_atom_in_ranges_from_the_fermi_level": {"−1.5 to 0 eV": 0.32, "−0.3 to 0 eV": 0.54, "0 to 0.3 eV": 0.7, "0 to 1.5 eV": 2.91}, "shares_at_the_fermi_level_percent": {"Gd 5d": 70, "Gd 4f": 18, "Te 5p": 6, "the rest": 6}, "states_at_the_fermi_level_per_eV_per_atom_of_its_element": {"Gd 5d": 0.86, "Gd 4f": 0.22, "Te 5s": 0.006, "Te 5p": 0.069}}, "ground_state": {"method": "r²SCAN+rVV10", "program": "our DFT code", "energy_above_hull_meV_per_atom": 40, "magnetic_order": "antiferromagnetic"}, "notes_on_the_results": {"notes": ["Part of Gd 5d lies far down, among the s bands, which pull its lower mark down to −9.4 eV, and can pull its centre too, which comes out at −3.36 eV, so neither is given as a value.", "Within 1.5 eV of the Fermi level the density of states, per eV and atom and averaged over about 0.1 eV, is highest (11.16) at +0.75 eV. It stays above half of that from +0.63 to +0.88 eV. Within 1.5 eV of the Fermi level it is lowest (0.090) at the lower end of that range.", "The remaining notes are on the crystal's structure and ground state.", "The crystal lies 40 meV per atom above another structure of this formula, one from the Materials Project in space group P-6m2.", "In its magnetic order, a distortion strains the crystal by up to 0.3%, which is averaged out in the structure that is given.", "r²SCAN+rVV10 can choose the wrong magnetic order in a metal."]}, "run_times": {"this_property": ["Our DFT code, r²SCAN+rVV10 single point with density of states (4 atoms, 10×10×10 k-mesh, 18×18×18 k-mesh for the density of states, spin-polarised): 36 s on 16 vCPUs (AMD EPYC)."]}}